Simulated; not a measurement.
{"material": "Ce(111) on KCl(110) (rock salt structure)", "family": "metal films on oxides and halides", "design": {"metal": "Ce(111)", "substrate": "KCl(110)"}, "method": "The DFT code. r²SCAN+rVV10 with PAW at 450 eV, with spin where the film is Fe, Co, Ni or Cr. A film of four planes (six for Ga, Sb and Bi) is strained to share a cell with the ceramic's slab, usually of up to 140 atoms. PET-MAD picks the best of 16 placings, and DFT relaxes the ceramic's upper half and the film's two nearest planes, with the rest of the film rigid. Barriers use the bulk's HSE06 band edges. Each material's crystal, surface energy and band edges were calculated once beforehand, and aren't among a design's timed runs.", "check_against_measurements": {"summary": "The work of adhesion was compared with published wetting, mostly read at second hand (Harding 1970, Ogino 1973, Li 1992, Gladkikh 2015, and others). Nearly all is of liquid drops, whose works were divided by 0.78, the median ratio of the liquids' measured tensions to the calculated surface energies. On 46 pairs, changes were 0.73 J/m² off, against 0.84 for predicting none, but changes of substrate alone were no better than predicting none, and Fe, Co and Ni on silica came out about 1 J/m² too low. So the least change is supported only for a change of metal. A single contact angle, fitted to all pairs, does better, at 0.60. Pairs that reacted in the laboratory were left out, though some are allowed here, such as Ti on MgO. The angle was not scored, and the height and the barrier are unchecked. Three pairs that were found later, on Y₂O₃ and BaTiO₃, were missed by 0.4 to 0.6 J/m², and leave those figures nearly as they are. Only 16 of the listed crystals were compared, so the rest are unchecked, as are films of Sb, Bi and compounds.", "properties": {"work of adhesion": {"bar": "missed, with an error in a change of 0.73 J/m² where at most 0.45 was allowed, and 73% of signs right where 80% were needed", "least_change_taken_as_resolved": "0.8 J/m²"}}, "failed": {"a work of adhesion's change between two substrates": "an error in a change of 0.68 J/m², against a bar of 0.45 and 0.60 for predicting no change"}}, "no_result": "A structure did not settle.", "run_times": ["search of a film's placings with PET-MAD (80 atoms): 51 s on 16 vCPUs (Intel Xeon).", "r²SCAN+rVV10 relaxation of a slab, 10 runs (48 to 80 atoms): 4,678 to 9,187 s each on 16 vCPUs (AMD EPYC, Intel Xeon).", "r²SCAN+rVV10 relaxation of a slab (32 atoms): 21 s on 16 vCPUs (AMD EPYC)."]}